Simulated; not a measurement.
{"formula": "Y4Pd2Zn5", "space_group": "P2/m", "property": "relaxed structure and formation energy", "method": {"name": "r²SCAN", "program": "dft", "known_error": "On alloys and other crystals with few anions or none in our tests, it missed measured formation enthalpies by 0.05 eV per atom and volumes by 1.5% on average. Its competing phases and elements may have used any of our builds. Put on one zero, their energies agreed within 0.13 meV per atom in nine of ten, but about one magnetic run in fifty ended in another state."}, "notes": ["The hull is built from a list of measured and predicted phases of these elements, in the same method. Most of those were relaxed by a learned potential and then loosely by DFT, which in a few left the potential's cell as it was.", "In our tests the cohesive energies of 22 transition metals missed by 0.4 eV per atom on average, and a compound carries its elements' errors in proportion.", "The states at the Fermi level are averaged over about 0.1 eV.", "A label such as Y1 counts that element's sites, in the structure's order.", "The formation energy is relative to hcp Y (ferromagnetic in r²SCAN, unlike the real metal; the moments lower that metal by about 40 meV per Y atom), fcc Pd (ferromagnetic in r²SCAN, unlike the real metal; the moments lower that metal by about 10 meV per Pd atom) and hcp Zn.", "Our list of phases has no other structure of this formula, so none was compared."], "values": {"formation_energy_eV_per_atom": -0.496, "energy_above_hull_meV_per_atom": 128, "cohesive_energy_eV_per_atom": 3.41, "band_gap_eV": 0.0, "states_at_fermi_level_per_eV_per_atom": 0.58, "unenhanced_sommerfeld_coefficient_mJ_per_K2_per_mol_of_atoms": 1.36, "density_g_per_cm3": 6.42, "volume_Å3_per_atom": 21.05, "magnetic_order": "none", "dimensions_of_bonding": 3, "is_polar": false, "nearest_neighbours_Å": {"Zn–Zn": 2.59, "Pd–Zn": 2.7, "Y–Pd": 2.82}, "neighbours": {"Y1": "4 Pd (2 at 2.96 and 2 at 2.98 Å), 6 Zn (2 at 3.14, 2 at 3.15 and 2 at 3.22 Å) and 3 Y (1 at 3.55 and 2 at 3.62 Å)", "Y2": "2 Pd at 2.82 Å, 8 Zn at 3.08 to 3.26 Å and 3 Y (1 at 3.51 and 2 at 3.62 Å)", "Pd": "2 Zn at 2.70 and 2.71 Å, 1 Pd at 2.76 Å and 6 Y (2 at 2.82, 2 at 2.96 and 2 at 2.98 Å)", "Zn1": "4 Zn (2 at 2.59 and 2 at 2.68 Å) and 4 Y at 3.08 Å", "Zn2": "2 Zn at 2.68 Å, 1 Pd at 2.70 Å and 6 Y (2 at 3.09, 2 at 3.14 and 2 at 3.22 Å)", "Zn3": "2 Zn at 2.59 and 2.68 Å, 1 Pd at 2.71 Å and 6 Y (2 at 3.15, 2 at 3.16 and 2 at 3.26 Å)"}, "lowest_mixture_of_other_formulas": [{"formula": "YZn2", "space_group": "Imma", "share_of_atoms": 0.545, "formation_energy_eV_per_atom": -0.453, "structure_is_by_analogy": true}, {"formula": "YPdZn", "space_group": "Pnma", "share_of_atoms": 0.273, "formation_energy_eV_per_atom": -0.771, "structure_is_from": "the Materials Project"}, {"formula": "YPd", "space_group": "Cmcm", "share_of_atoms": 0.182, "formation_energy_eV_per_atom": -0.921, "structure_is_from": "the Materials Project"}], "energy_above_that_mixture_meV_per_atom": 128}, "structure": {"cell": {"a": 7.064, "b": 3.617, "c": 9.079, "beta": 93.5}, "sites": [["Y", "2m", 0.2444, 0, 0.5577], ["Y", "2m", 0.3226, 0, 0.1274], ["Pd", "2n", 0.4335, 0.5, 0.3542], ["Zn", "1b", 0, 0.5, 0], ["Zn", "2n", 0.0537, 0.5, 0.295], ["Zn", "2n", 0.293, 0.5, 0.8418]], "relaxed_in": "r²SCAN", "before_relaxation": {"source": "a guess, made by putting other elements into a known structure and scaling its cell", "space_group": "P2/m", "cell": {"a": 7.38, "b": 3.514, "c": 9.188, "beta": 93.21}, "sites": [["Y", "2m", 0.2769, 0, 0.5641], ["Y", "2m", 0.3241, 0, 0.1574], ["Pd", "2n", 0.4339, 0.5, 0.3725], ["Zn", "1b", 0, 0.5, 0], ["Zn", "2n", 0.0573, 0.5, 0.3319], ["Zn", "2n", 0.3335, 0.5, 0.8552]]}}, "notes_on_the_results": {"notes": ["DFT reaches this structure both by itself and after a learned potential has taken the relaxation's first steps. No distortion of lower symmetry was looked for, except any that an order of spins or orbitals brings, so the crystal may be unstable against one.", "No lower state came from starting with parallel or opposed spins."]}, "run_times": {"relaxation_and_ground_state": ["The learned potential PET-MAD, first guess at the structure, which DFT may not use (11 atoms): 17 s on 4 vCPUs (AMD EPYC).", "r²SCAN single point, 4 runs (11 atoms): from 9 s (140 k-points, light settings) to 22 s (48 k-points, spin-polarised) on 4 vCPUs (AMD EPYC), summing to 60 s.", "r²SCAN single point, 9 runs: from 10 s (11 atoms, 140 k-points, spin-polarised, light settings) to 26 s (22 atoms, 75 k-points, spin-polarised, light settings) on 16 vCPUs (Intel Xeon), summing to 2.5 min.", "r²SCAN relaxation, 3 runs (11 atoms, 5 steps): from 10 s (72 k-points) to 20 s (168 k-points) on 16 vCPUs, summing to 44 s.", "r²SCAN single point with band energies (11 atoms, 192 k-points, bands at 288 k-points): 16 s on 16 vCPUs (Intel Xeon).", "Together these used 61 vCPU-minutes."]}}